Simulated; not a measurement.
{"title": "F₂ breaking the Ge–Ge dimer bond of (*Ge)₂(*GeCl)GeCl, on Ge(100)-(2×1), with one Cl on each dimer atom", "sort": "cleavage of a dimer bond", "process": "chemical etching, by neutral molecules or atoms in a vacuum, with no ions, light or solvent", "equation": "(*Ge)₂(*GeCl)GeCl + F₂(g) → (*Ge)₂GeClF + *GeClF", "notation": "A star marks an atom that is bound to the rest of the solid, a dot a dangling bond, and (g) one molecule or atom in the gas.", "surface": "Ge(100)-(2×1), with one Cl on each dimer atom.", "molecules": ["F₂, fluorine"], "series": [{"series": "A molecule breaks one of a surface atom's bonds (the proton's relay: none; the surface: Ge(100)-(2×1), with one Cl on each dimer atom; the site: 1; the bond: to *GeCl (a dimer bond); the atom's end groups: Cl; the atom's bonds to the solid: 3)", "what_changes": "the etchant", "here": "F₂"}, {"series": "A molecule breaks one of a surface atom's bonds (the etchant: F₂; the proton's relay: none; the atom's end groups: Cl; the atom's bonds to the solid: 3; the kind of bond: one to the solid)", "what_changes": "the surface and its site", "here": "Ge(100)-(2×1), with one Cl on each dimer atom; site 1; (*Ge)₂(*GeCl)GeCl; bond to *GeCl (a dimer bond)"}, {"series": "A molecule breaks one of a surface atom's bonds (the etchant: F₂; the proton's relay: none; the surface: Ge(100)-(2×1), with one Cl on each dimer atom; the site: 1; the atom's end groups at first: Cl; the kind of bond: one to the solid; the earlier steps' gas: Cl₂)", "what_changes": "the number of earlier steps on that atom", "here": "0, (*Ge)₂(*GeCl)GeCl, bond to *GeCl (a dimer bond)"}], "method": {"slab": "The slab was cut from the bulk crystal, with 7 atomic layers and an H-capped back. The lowest 2 layers and their H are held. For this record DFT relaxed all but the 32 held atoms of the slab's 80 (Ge₅₆H₁₆Cl₈), in a periodic cell of 11.31 by 11.31 Å at 90° (1.28 nm²) that is 25 Å high. The cell's sides and the held atoms' places were set beforehand, with our DFT code, another plane-wave PAW code.", "dft": "Plane-wave PAW DFT in VASP 6.6.1, with a cutoff of 500 eV, a 2×2 mesh of k-points shifted from Γ by 0.5 and 0.5 of a step, Gaussian smearing of 0.01 eV and a dipole correction. Each gas is one molecule in a box, at the same cutoff. The PAW datasets are VASP's Cl_h, F_GW_new, Ge_GW, Ge_d and H_GW, whose projectors are applied in real space on slabs. Of an element's two, the one with the d shell as valence is for its atoms in the bonds that the search named, those that leave, those bound to N, O or F before the step, and a gas's. Structures were converged on r²SCAN+rVV10's own forces, to 0.03 eV/Å unless a doubt says otherwise, by our optimiser, in which a learned potential only chooses the next point. Each energy is then a single point from a fresh start, with its total moment held at a whole number. Where a closed shell on a slab had orbitals that polarise easily, or a narrow gap, a start with opposed moments was tried too, and a triplet if that won, if the gap was narrow or, in r²SCAN+rVV10, if one atom had filled and empty levels close together. A molecule with a small gap was tried at other total moments. Other methods began from r²SCAN+rVV10's moments, and on a slab kept an open shell's total. The lowest state is given, and that search can miss a lower one. The values in HSE06-D3(BJ), rev-vdW-DF2 and RPBE are such single points on r²SCAN+rVV10's structures, and not those methods' own minima or saddles. RPBE has no dispersion term, so can put a state that dispersion binds, as it does a large adsorbed molecule, far too high. Short launches in RPBE start each run, seed its spins, and print the charges of r²SCAN+rVV10's orbitals, which they then hold still. Their energies and forces, of which VASP can warn, aren't used. HSE06's exact exchange is on VASP's coarser grid (PRECFOCK = Fast), which by an estimate puts about 1% of such cases off by 0.02 to 0.05 eV, or over 10% of a small value.", "search": "Paths were searched with the potential PET-MAD (PET-MAD-S 1.6, learned from r²SCAN without spin), with D3(BJ) added. From 1 choice of reacting atoms it relaxed 80 poses with the bonds half made, tried to climb from 16 of them to saddles, and drove the bonds from 26 other starts, and found 0 paths. A path, or another reaction altogether, may exist. Beside those counts, a second search from 31 new starts, with another learned potential, offered DFT no further path. Paths that begin after some other reaction were refused. That was so for 7 of the first search's tries, so another reaction may come first. Products with no other broken bond were also sought from every side of the bond. In a further try DFT led the etchant to the bond along 1 open line, which PET-MAD had helped to choose. On a line, one of the etchant's atoms was held near points 0.2 Å apart while the rest relaxed roughly, and was then let go. Saddles were sought freely from the humps of any line that ended as asked. Of 1 start, none gave the step's new bonds with no other change, and 1 took the etchant to another atom or bond.", "zero_point_terms": "They are harmonic, from the vibrations of 10 atoms at and around the reacting bonds, with all the others held. DFT's are from central differences of 0.03 Å, which soften the turning of an X–H, so that a free H₂'s or HF's reads up to about 200i cm⁻¹. "}, "known_errors": ["Where 17 saddles from the same search were set against experiments, mostly for small molecules on silicon and metals, r²SCAN+rVV10's energy from the gas was off by 0.38 eV on average (70% of their mean size), and too low in 16. Against seven measured activation energies of eliminations from silanes, halodisilanes and germanes in the gas, r²SCAN+rVV10 with zero-point terms was off by 0.18 eV on average (8%), and missed our mark on the changes between like reactions (0.28 eV off, or about 100% of their mean size). On those molecules ωB97M-V (7%) and CCSD(T) (5%) met our marks. The highest step of one atom's removal didn't predict the measured activation energies of eight whole etches of Si and SiO₂, and missed our mark. Three of those, all by halogens or their atoms, had a stage for which no path to a stable product was found, and the other five were off by 0.8 eV on average (about 80%). These checks, and any counts of repeated searches, are from calculations in our DFT code, another code. The quickest 26 of 28 steps that were searched afresh in both codes had the same sort of outcome, though in one a search found only a part of the path. Their r²SCAN+rVV10 barriers and other energies differed by a mean 0.018 eV (under 2%), and by at most 0.05 eV but for two reaction energies (0.13 and 0.28 eV), whose searches probably found different products. The other 2 weren't compared.", "In a random 44 steps with a whole barrier, a harder search from another seed moved that by a mean 0.04 eV (3%), and lowered no highest saddle by over 0.05 eV, but in two it found only a barrier 0.3 or 0.5 eV (5 or 48%) higher. Of eight with a partial or stray path, it lowered one by 1.05 eV (75% of those barriers' mean). Of 11 with no barrier, it gave a saddle in one. ", "Energies are electronic ones, extrapolated to no smearing, with no zero-point, thermal or entropy terms and no spin–orbit coupling. They hold for this slab and coverage, and the slab's size wasn't varied for this case."], "doubts": ["In this step both of the molecule's halves form new bonds. A step in which one atom is taken and the rest escapes as a radical wasn't searched, and may be easier."], "reacting_bonds": {"mechanism_searched": "The reacting Ge atom gains F, and the Ge atom from which it parts gains F.", "where_the_product's_search_began": "directly", "bonds_to_form": ["Ge49–F81", "Ge52–F82"], "bonds_to_break": ["F81–F82", "Ge49–Ge52"]}, "outcome": "No path for this step was found, so the barrier is unknown. The search ended thus: “The search with the potential found no path.” The product is the lowest that a separate search with the potential found, relaxed by DFT. That was the first search's, and a lower one was then found.", "values": [{"quantity": "barrier", "definition": "No path was found.", "eV": null}, {"quantity": "reaction energy", "definition": "The energy of the surface after the step less that of the reactants apart. It's negative where the step releases energy.", "eV": {"r²SCAN+rVV10": -5.78, "HSE06-D3(BJ)": -5.41, "rev-vdW-DF2": -5.47, "RPBE": -4.58}, "agreement": "The slab's 3 methods with dispersion agree on the sign, and span 0.37 eV, or 6% of r²SCAN+rVV10's value. RPBE, without dispersion, has the same sign as r²SCAN+rVV10.", "zero_point_term_to_add_eV": {"r²SCAN+rVV10": 0.05}}, {"quantity": "reaction energy to the lowest product found", "definition": "The same equation's energy, to the lowest product of a separate search over sites and conformers, which a learned potential proposed and DFT relaxed. No path to that product was calculated. This case's series take this value. Its route or site: directly. In it Ge49 is bonded to F81, Cl73, Ge41 and Ge42; Ge52 is bonded to F82, Cl76, Ge45 and Ge44; F81 is bonded to Ge49; F82 is bonded to Ge52.", "eV": {"r²SCAN+rVV10": -6.51, "HSE06-D3(BJ)": -6.22, "rev-vdW-DF2": -6.11, "RPBE": -5.28}, "agreement": "The slab's 3 methods with dispersion agree on the sign, and span 0.40 eV, or 6% of r²SCAN+rVV10's value. RPBE, without dispersion, has the same sign as r²SCAN+rVV10."}], "states": {"about": "All of these are r²SCAN+rVV10's, unless a key names another method. An atom's number is its place in the cell, and a bonded neighbour is any atom within about 1.3 times the sum of the covalent radii, which at a saddle can be a mere contact. Energies count from the surface before the step, with any arriving gas far away. A slab's gap and edges are those of the whole thin slab at its k-points, surface states and underside included, so they aren't the material's own. Those points omit Γ, so they can overstate even the slab's gap, and serve only to compare states. Where a molecule has no bound empty level, its LUMO is a state of its box. The dipole is the whole cell's, and is positive where its positive end is on top. Bader's charges are left out where their basins were doubtful, and on a slab with covalent bonds between like atoms, where their signs can mislead. Hirshfeld's are on another scale, and are usually several times smaller. ", "in_order": [{"state": "the surface before the step", "is": "a minimum", "lengths_Å": {"Ge49–Ge52": 2.52}, "bonded_neighbours_Å": {"Ge49": "Cl73 2.15, Ge41 2.45, Ge42 2.45, Ge52 2.52", "Ge52": "Cl76 2.15, Ge44 2.45, Ge45 2.45, Ge49 2.52"}, "hirshfeld_charges_e": {"Ge49": 0.12, "Ge52": 0.11}, "gap_eV": {"r²SCAN+rVV10": 1.32, "HSE06-D3(BJ)": 1.69}, "band_edges_from_the_vacuum_eV": {"r²SCAN+rVV10": {"highest_filled": -6.41, "lowest_empty": -5.1}, "HSE06-D3(BJ)": {"highest_filled": -6.67, "lowest_empty": -4.98}}, "dipole_e_Å": -1.14}, {"state": "the arriving gas", "is": "a molecule of F₂", "lengths_Å": {"F81–F82": 1.4}, "bonded_neighbours_Å": {"F81": "F82 1.40", "F82": "F81 1.40"}, "hirshfeld_charges_e": {"F81": 0.0, "F82": 0.0}, "homo_lumo_gap_eV": {"r²SCAN+rVV10": 4.66, "HSE06-D3(BJ)": 7.13}}, {"state": "the surface after the step", "is": "a minimum", "energy_eV": -5.78, "lengths_Å": {"Ge49–F81": 1.81, "Ge52–F82": 1.81, "F81–F82": 2.4, "Ge49–Ge52": 3.6}, "bonded_neighbours_Å": {"Ge49": "F81 1.81, Cl73 2.12, Ge42 2.42, Ge41 2.50", "Ge52": "F82 1.81, Cl76 2.12, Ge44 2.41, Ge45 2.50", "F81": "Ge49 1.81", "F82": "Ge52 1.81"}, "hirshfeld_charges_e": {"Ge49": 0.28, "Ge52": 0.28, "F81": -0.21, "F82": -0.21}, "gap_eV": {"r²SCAN+rVV10": 1.31, "HSE06-D3(BJ)": 1.68}, "band_edges_from_the_vacuum_eV": {"r²SCAN+rVV10": {"highest_filled": -6.43, "lowest_empty": -5.12}, "HSE06-D3(BJ)": {"highest_filled": -6.69, "lowest_empty": -5.01}}, "dipole_e_Å": -1.17}]}, "structures": {"about": "Positions in Å of the reacting groups and the atoms that hold them, with the vacuum along +z. The minima and saddles are r²SCAN+rVV10's. The slab is periodic in its plane, so two bonded atoms may be printed a cell apart.", "the surface before the step": "Ge41 4.31 4.18 14.03; Ge42 7.14 7.01 14.03; Ge44 7.01 1.48 14.03; Ge45 9.84 4.30 14.03; Ge49 6.18 5.13 15.29; Ge52 7.96 3.35 15.28; Cl73 5.67 5.65 17.31; Cl76 8.49 2.82 17.30", "the surface after the step": "Ge41 4.42 4.18 14.10; Ge42 7.12 7.22 13.92; Ge44 7.02 1.26 13.91; Ge45 9.71 4.30 14.11; Ge49 5.98 5.67 15.38; Ge52 8.16 2.80 15.38; Cl73 4.93 6.30 17.12; Cl76 9.22 2.13 17.09; F81 7.61 5.31 16.08; F82 6.54 3.16 16.09"}, "run_times": ["search for the step's paths with the learned potential PET-MAD and D3(BJ), 2 runs (82 atoms): 1,215 to 5,798 s each on 16 vCPUs (AMD EPYC, Intel Xeon).", "starts for a second search with the learned potential PET-MAD and D3(BJ), 2 runs (82 atoms): 177 to 269 s each on 8 vCPUs (AMD EPYC).", "searches for saddles and their ends with a learned potential, and not DFT, 2 runs (82 atoms): 84 to 193 s each on one shared H100.", "search for the lowest product with the learned potential PET-MAD and D3(BJ) (82 atoms): 339 s on 16 vCPUs (Intel Xeon).", "r²SCAN+rVV10 relaxation in VASP, with the learned potential PET-MAD choosing the steps (80 atoms): 641 s on 16 vCPUs (AMD EPYC).", "r²SCAN+rVV10 single point in VASP, after a rough start in RPBE, 14 runs (80 to 82 atoms): 272 to 5,181 s each on 32 vCPUs (AMD EPYC, Intel Xeon).", "r²SCAN+rVV10 relaxation of a molecule in VASP, with the learned potential PET-MAD choosing the steps (2 atoms): 123 s on 8 vCPUs (AMD EPYC).", "r²SCAN+rVV10 single point of a molecule in VASP, after a rough start in RPBE (2 atoms): 95 s on 8 vCPUs (AMD EPYC).", "r²SCAN+rVV10 relaxation in VASP, with the learned potential PET-MAD choosing the steps, 7 runs (80 to 82 atoms): 396 to 1,077 s each on 32 vCPUs (AMD EPYC, Intel Xeon).", "rev-vdW-DF2 single point of a molecule in VASP, after a rough start in RPBE (2 atoms): 82 s on 8 vCPUs (AMD EPYC).", "RPBE single point of a molecule in VASP, after a rough start in RPBE (2 atoms): 48 s on 8 vCPUs (AMD EPYC).", "HSE06-D3(BJ) single point of a molecule in VASP, after a rough start in RPBE (2 atoms): 30 s on 8 vCPUs (AMD EPYC).", "rev-vdW-DF2 single point in VASP, after a rough start in RPBE, 6 runs (80 to 82 atoms): 249 to 4,675 s each on 16 vCPUs (AMD EPYC, Intel Xeon).", "RPBE single point in VASP, after a rough start in RPBE, 6 runs (80 to 82 atoms): 270 to 1,783 s each on 16 vCPUs (AMD EPYC, Intel Xeon).", "HSE06-D3(BJ) single point in VASP, after a rough start in RPBE, 6 runs (80 to 82 atoms): 550 to 1,136 s each on 32 vCPUs (AMD EPYC, Intel Xeon).", "r²SCAN+rVV10 force constants by finite differences in VASP, 5 runs (80 to 82 atoms): 5,096 to 8,427 s each on 32 vCPUs (AMD EPYC, Intel Xeon).", "r²SCAN+rVV10 force constants by finite differences in VASP (2 atoms): 323 s on 8 vCPUs (AMD EPYC).", "r²SCAN+rVV10 search for saddles and their ends in VASP, with the learned potential PET-MAD choosing the steps, 2 runs (82 atoms): 27,362 to 31,894 s each on 32 vCPUs (AMD EPYC).", "search for open lines to the bond with the learned potential PET-MAD and D3(BJ) (82 atoms): 286 s on 16 vCPUs (Intel Xeon).", "r²SCAN+rVV10 search for a direct attack in VASP, with the learned potential PET-MAD choosing the steps (82 atoms): 6,354 s on 32 vCPUs (AMD EPYC).", "search for an intact product with the learned potential PET-MAD and D3(BJ) (82 atoms): 271 s on 16 vCPUs (AMD EPYC)."]}